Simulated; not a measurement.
{"formula": "Ba2BiMnS5", "space_group": "Cmc2_1", "property": "magnetic ground state among collinear orders", "method": {"name": "r²SCAN+rVV10", "program": "dft", "known_error": "On insulators without a U in our tests, it told rightly whether a magnet has a net moment or is an antiferromagnet in 124 of 135, missed measured ordered moments by 0.4 μB on average, and gave an order to 9 of 22 that really have none. Its competing phases and elements may have used one too. Put on one zero, their energies agreed within 0.13 meV per atom in nine of ten, but about one magnetic run in fifty ended in another state."}, "notes": ["The moments are spins alone, and a site's is that within a sphere whose radius is about 0.4 of its atom's shortest bond.", "A label such as S5 counts that element's sites, in the structure's order.", "The values with spin–orbit coupling rest on a further run, with no atom moved and the spins started along c. All the others leave it out.", "Without spin–orbit coupling, the gap in r²SCAN+rVV10 of a compound of Pb, Bi or Po can be far wider than the real one, as it is in PbTe and Bi₂Te₃."], "caution": "Some of these results are doubtful; see the notes after them.", "values": {"magnetic_order": "antiferromagnetic", "kind_of_order_is_decided_in_this_method": true, "net_moment_μB_per_formula_unit": 0.0, "site_moments_μB": {"Mn": [3.48, -3.48], "S5": [0.07, -0.07]}, "with_spin_orbit": {"sizes_of_spin_moments_μB": {"Mn": 3.47}}, "without_it_on_the_same_k_points": {"sizes_of_spin_moments_μB": {"Mn": 3.48}}, "list_of_orders": [{"order": "parallel spins", "energy_meV_per_magnetic_atom": 0}, {"order": "spins opposed in none of the Mn–Mn pairs at 4.21 Å, none at 6.58 Å and all at 9.17 Å", "energy_meV_per_magnetic_atom": 3.8}, {"order": "spins opposed in none of the Mn–Mn pairs at 4.21 Å, half at 6.58 Å and none at 9.17 Å", "energy_meV_per_magnetic_atom": 4.0}, {"order": "the ground state's order (spins opposed in all of the Mn–Mn pairs at 4.21 Å, all at 6.58 Å and half at 9.17 Å)", "energy_meV_per_magnetic_atom": 5.2}]}, "structure": {"cell": {"a": 4.206, "b": 17.775, "c": 12.738}, "sites": [["Ba", "4a", 0, 0.1173, 0], ["Ba", "4a", 0, 0.1327, 0.3562], ["Bi", "4a", 0, 0.1993, 0.6603], ["Mn", "4a", 0, 0.4523, 0.2642], ["S", "4a", 0, 0.0198, 0.6947], ["S", "4a", 0, 0.2971, 0.0168], ["S", "4a", 0, 0.3232, 0.3167], ["S", "4a", 0, 0.3437, 0.6764], ["S", "4a", 0, 0.4932, 0.9206]], "relaxed_in": "r²SCAN+rVV10", "starting_structure": "a calculated one from the Alexandria database"}, "ground_state": {"method": "r²SCAN+rVV10", "program": "dft", "energy_above_hull_meV_per_atom": 43}, "notes_on_the_results": {"notes": ["By their coarse meshes of k-points, the list's energies can be several meV off.", "Spins are opposed in all of the Mn–Mn pairs at 4.21 Å. The spins form alternating (112) layers, 3.4 Å apart.", "This is the lowest state found from ten collinear starts. The list's distances and energies, per Mn, are from rougher runs with fewer k-points, on the structure relaxed from parallel spins. With the two compared states relaxed and with the full k-points, this state lies 9.0 meV per Mn below parallel spins. The list leaves out further states, from +6.7 up.", "This order ends lower than in the list, after a relaxation that shifts atoms by up to 0.09 Å.", "The ground state's band edges weren't searched for again with spin–orbit coupling, so its gap with that may be too wide."]}}